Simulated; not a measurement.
{"formula": "NaCaGeO3(OH)", "space_group": "P2_1", "property": "elastic stiffness", "method": {"name": "r²SCAN, from the stresses under strains of about 1% with the atoms relaxed, at 0 K", "program": "dft", "known_error": "In our tests of r²SCAN on semiconductors and insulators without moments, the bulk modulus was typically 6% from the measured one (167 crystals), and the shear modulus 4%, mostly too high (57)."}, "notes": ["The constants are the independent ones, in Voigt's notation, with x along a and y in the plane of a and b.", "The first three moduli are a polycrystal's, as Hill's means of Reuss's and Voigt's bounds, and they give the sound speeds and the Debye temperature. The hydrostatic bulk modulus is a single crystal's, in the limit of zero pressure. The minimum conductivity is Cahill's estimate of what vibrations alone would carry in the same solid fully disordered, at high temperature, and isn't the crystal's.", "An elastically stable crystal can still have unstable vibrations.", "The remaining notes are on the crystal's structure and ground state.", "The gap in r²SCAN is typically 20 to 30% too narrow, by our tests."], "values": {"bulk_modulus_GPa": 82.0, "shear_modulus_GPa": 41.2, "young_modulus_GPa": 106, "poisson_ratio": 0.28, "elastically_stable": true, "elastic_constants_GPa": {"C11": 123, "C12": 64.6, "C13": 57.9, "C22": 139, "C23": 51.7, "C33": 133, "C44": 41.0, "C55": 49.4, "C66": 45.2, "C15": 3.6, "C25": 6.4, "C35": 12.4, "C46": 1.5}, "density_g_per_cm3": 3.36, "hydrostatic_bulk_modulus_GPa": 81.3, "bulk_modulus_bounds_GPa": [81.3, 82.7], "shear_modulus_bounds_GPa": [40.6, 41.9], "universal_anisotropy_index": 0.17, "bulk_over_shear_modulus": 1.99, "young_moduli_along_x_y_z_GPa": [83.2, 101, 99.3], "linear_compressibilities_along_x_y_z_per_TPa": [4.13, 3.69, 4.47], "longitudinal_sound_speed_km_per_s": 6.38, "transverse_sound_speed_km_per_s": 3.5, "mean_sound_speed_km_per_s": 3.9, "debye_temperature_K": 502, "minimum_lattice_thermal_conductivity_W_per_m_K": 1.4}, "structure": {"cell": {"a": 5.549, "b": 7.113, "c": 5.576, "beta": 115.76}, "sites": [["Na", "2a", 0.1312, 0, 0.2403], ["Ca", "2a", 0.4959, 0.7502, 0.0072], ["Ge", "2a", 0.1535, 0.5116, 0.3759], ["O", "2a", 0.1906, 0.0011, 0.8134], ["O", "2a", 0.2614, 0.5025, 0.7202], ["O", "2a", 0.2952, 0.3042, 0.2929], ["O", "2a", 0.2948, 0.7029, 0.2874], ["H", "2a", 0.4606, 0.266, 0.4625]], "relaxed_in": "r²SCAN", "starting_structure": "a calculated one from the Open Quantum Materials Database"}, "ground_state": {"method": "r²SCAN", "program": "dft", "energy_above_hull_meV_per_atom": 0, "magnetic_order": "none"}, "run_times": {"this_property": ["r²SCAN relaxation in a fixed cell for the elastic constants, 9 runs (16 atoms, 90 k-points): from 8 s (4 steps) to 48 s (6 steps) on 16 vCPUs, summing to 3.6 min."]}}